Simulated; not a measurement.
{"fragment": "SiCl2CH3", "formula": "SiCH3Cl2", "face": "tetragonal MoSi₂(112)", "about": "Part of a network of reactions for the thermal atomic layer deposition of MoSi2 on itself. The slab was cut from the crystal at rev-vdW-DF2's lattice (a = 3.215, c = 7.867 Å), and is 8.3 Å thick, with its lowest 57% of atoms held and Si outermost. In rev-vdW-DF2 it had the lowest surface energy of 19 endings of 9 low-index faces that aren't polar, each in its smallest cell, at chemical potentials midway between those of the film's equilibria with its two neighbouring solids. In rev-vdW-DF2's tests of this slab with Cl, CO and an adatom, a finer k-mesh than the energies' moved an energy of adsorption by up to 0.02 eV (1.8%), a wider cell (where the site was the same) by 0.03 eV (2.3%), and more held layers by 0.09 eV (7.4%), where the percentages are of those energies' mean size. Its outer atoms shift off their symmetric places, in patterns that lie within 0.02 eV a cell of one another. The film is taken to be this form of the crystal, though it may grow in another, or be amorphous.", "method": "Plane-wave PAW DFT. rev-vdW-DF2 made the structures and vibrations, from starts that learned potentials proposed, and r²SCAN+rVV10, optB88-vdW and RPBE are single points on those structures. optB88-vdW is close kin to rev-vdW-DF2, so their agreement shows little, and RPBE has no dispersion, so it binds large fragments too weakly. A star marks what is adsorbed. Each fragment is alone in its cell on a clean face, where a film that grows is crowded and rough. Energies are electronic, with no zero-point energy unless they say so. The slab is Mo24Si60, with its lowest 48 atoms held, in a cell of 1.24 nm² by 25 Å, with a dipole correction. Its k-mesh is 2×2 shifted for structures and 3×3 for energies, which are extrapolated from a Gaussian smearing of 0.2 eV. Each energy had a search for lower electronic states. rev-vdW-DF2's also tested for a magnet, and the other methods have spin only where it found one. Free molecules and solids were relaxed in rev-vdW-DF2 too, in cells and meshes of their own, and each method has one cutoff for them and the slab. Atoms count as bonded within 1.22 times the sum of their covalent radii plus 0.1 Å, and hollows of different stacking aren't told apart. Wavenumbers are with the slab held still, so by the reduced mass the stretch of a bond to one of its atoms is too low, by up to about half where that atom is much the lighter.", "search": "The learned potential PET-MAD relaxed 112 starts, which were made by docking it at random sites. It then tried 64 changes to the lowest. Another learned potential relaxed 144 more starts. DFT relaxed 5 of the proposed structures.", "known_errors": ["Against 9 binding energies of H, O and small molecules on Ru, Rh and Ir, derived from measurements, the mean absolute error was 0.33 eV (29% of the mean size) in rev-vdW-DF2, 0.49 (43%) in r²SCAN+rVV10, 0.33 (29%) in optB88-vdW and 0.29 (25%) in RPBE. In rev-vdW-DF2, all of them were too strong. RPBE's error is mostly that of NH₃ and two alkanes, which it binds too weakly or not at all. In rev-vdW-DF2, 7 differences between them of over 0.2 eV (0.61 on average) were 25% off, and 100% had the right sign. So rev-vdW-DF2 missed our pass mark (0.2 eV and 25%, with differences under 50% off and 85% right in sign). Trends between faces are barely tested. No measured case had a halogen, a precursor or a large ligand, or was on Mo or a compound.", "A random 75 early fragments were searched again, about three times as hard and from another seed. In rev-vdW-DF2 that found a state over 0.1 eV lower (3% of a mean formation energy) in 6 of them, by at most 0.8 eV. The larger ones among them had had about 50 to 65 starts on PET-MAD, where later ones have 112."], "first_starts_that_became_something_else_on_PET-MAD": {"SiClCH3* + Cl*": 25, "SiCH3* + 2 Cl*": 1, "CH3* + SiCl2*": 1}, "formation_energy_eV": {"reaction": "CH4(g) + SiH4(g) + 2 HCl(g) → SiCl2CH3* + 3.5 H2(g)", "rev-vdW-DF2": -2.58, "r²SCAN+rVV10": -2.7, "optB88-vdW": -2.71, "RPBE": -1.67, "range": "1.04 eV, 43% of their mean size (0.13 eV without RPBE)", "signs": "agree"}, "in_rev-vdW-DF2": {"bonded": "Si to 1 Si", "bonds_to_the_slab_Å": {"Si5–Si(s)": [2.34]}, "own_bonds_Å": {"C1–H2": 1.1, "C1–H3": 1.1, "C1–H4": 1.1, "C1–Si5": 1.86, "Si5–Cl6": 2.09, "Si5–Cl7": 2.09}, "bader_charge_e": -0.14, "bader_charges_e": {"C1": -0.73, "H2": 0.03, "H3": 0.04, "H4": 0.03, "Si5": 2.0, "Cl6": -0.75, "Cl7": -0.75}, "work_function_eV": {"clean": 4.58, "with_it": 4.71}, "largest_move_of_a_slab_atom_Å": 0.1, "wavenumbers_cm-1": "19 27 31 98 100 138 165 183 190 304 465 506 704 770 778 1233 1395 1395 2940 3024 3032", "poses_and_their_eV_above_it_on_the_structures_mesh": [["Si to 1 Si", 0.0], ["Si to 1 Si", 0.02]], "structure_Å": "C1 0.00 0.00 3.38; H2 -1.07 0.05 3.10; H3 0.10 0.15 4.46; H4 0.38 -1.00 3.11; Si5 0.95 1.31 2.44; Cl6 0.22 3.18 3.00; Cl7 2.95 1.21 3.03; Si(s) 0.92 1.20 0.10"}, "doubts": ["Some of these results are doubtful; see the notes after them."], "notes_on_the_results": {"doubts": ["In DFT 1 of its 5 starts didn't stay whole, and the lowest of those became SiClCH3* + Cl*, so this minimum may be a high and short-lived one, whose energy is no guide to how strongly the face binds it."]}, "run_times": ["a search for a fragment's poses with the learned potential PET-MAD (91 atoms): 535 s on 16 vCPUs (AMD EPYC).", "relaxations with a learned potential, and not DFT (91 atoms): 22 s on one shared H100.", "rev-vdW-DF2 relaxation of a slab, 6 runs (84 to 91 atoms): 23 to 334 s each on 16 vCPUs (AMD EPYC).", "rev-vdW-DF2 single point on a slab, with a search for lower electronic states, 3 runs (84 to 91 atoms): 16 to 303 s each on 16 vCPUs (AMD EPYC).", "r²SCAN+rVV10 single point on a slab, with a search for lower electronic states, 2 runs (84 to 91 atoms): 92 to 231 s each on 16 vCPUs (AMD EPYC).", "optB88-vdW single point on a slab, with a search for lower electronic states, 2 runs (84 to 91 atoms): 29 to 56 s each on 16 vCPUs (AMD EPYC).", "RPBE single point on a slab, with a search for lower electronic states, 2 runs (84 to 91 atoms): 41 to 42 s each on 16 vCPUs (AMD EPYC).", "rev-vdW-DF2 force constants of an adsorbate by finite differences in the DFT code, 2 runs (91 atoms): 287 to 502 s each on 16 vCPUs (AMD EPYC, Intel Xeon)."]}